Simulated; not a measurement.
{"formula": "Hf2WB6", "space_group": "P6/mmm", "property": "plasma frequency and Fermi velocity", "method": {"name": "r²SCAN", "program": "The DFT code and BoltzTraP2 26.3.1", "known_error": "In our tests on 28 metals, its plasma frequencies missed the measured ones by 13% in the median and were mostly too high, most of all in the magnets Fe and FeSn, at 1.7 and 2.6 times the measured."}, "notes": ["BoltzTraP2 interpolated the bands from 190 irreducible k-points. The sums over the Fermi surface are at 300 K, without spin–orbit coupling. The plasma frequency is Drude's, unscreened. All electrons are taken to have one mean free path λ, which isn't calculated. Correlations that make electrons heavier are left out.", "These are the figures of the magnetic order that is given, and can change much with that order.", "The remaining notes are on the crystal's structure and ground state.", "The magnetic orders were compared without spin–orbit coupling, which is strong on W, and can change which is lowest."], "caution": "The crystal's structure or ground state is in some doubt; see the notes after the results.", "values": {"plasma_frequency_eV": 6.28, "rms_fermi_velocity_1e5_m_per_s": 7.46, "resistivity_times_mean_free_path_1e-16_ohm_m2": 9.77, "lowest_plasma_frequency_eV": 6.16, "highest_plasma_frequency_eV": 6.34, "resistivity_times_mean_free_path_along_best_axis_1e-16_ohm_m2": 9.73, "resistivity_times_mean_free_path_along_worst_axis_1e-16_ohm_m2": 9.85, "spin_polarisation_of_current_percent": -15}, "structure": {"cell": {"a": 5.345, "c": 3.443}, "sites": [["Hf", "2c", "1/3", "2/3", 0], ["W", "1a", 0, 0, 0], ["B", "6k", 0.3298, 0, 0.5]], "relaxed_in": "r²SCAN", "starting_structure": "a calculated one from the Alexandria database"}, "ground_state": {"method": "r²SCAN", "program": "dft", "energy_above_hull_meV_per_atom": 106, "magnetic_order": "ferromagnetic", "kind_of_order_is_decided_in_this_method": false}, "notes_on_the_results": {"notes": ["The plasma frequency is 6.34 eV in the ab plane and 6.16 along c, with a root mean square of 6.28.", "The resistivity times λ is 9.73 × 10⁻¹⁶ Ω m² in the ab plane and 9.85 along c, with a harmonic mean of 9.77.", "The mean plasma frequency is 4.10 eV for the majority spin and 4.75 eV for the minority spin, which add in squares. In these sums the two spins have 0.12 and 0.14 states per eV and atom, with root-mean-square velocities of 7.19 and 7.69 × 10⁵ m/s. With one relaxation time, the current's spin polarisation is 15%, in favour of the minority spin.", "The remaining notes are on the crystal's structure and ground state.", "The magnetic order is undecided, since the lowest states are too close to rank with confidence. DFT often gives a metal weak moments that the real one lacks, so this one's may not be real."]}, "run_times": {"this_property": ["r²SCAN single point with band energies, 3 runs (9 atoms, 1,400 k-points, spin-polarised): from 9 s (bands at 96 k-points) to 18 s (bands at 320 k-points) on 16 vCPUs (AMD EPYC), summing to 37 s.", "BoltzTraP2, band interpolation and Boltzmann transport, 2 runs (9 atoms, 9 bands): 17 s (190 irreducible k-points) and 19 s (96 irreducible k-points) on 4 vCPUs (AMD EPYC).", "Together these used 12 vCPU-minutes."]}}